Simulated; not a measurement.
{"formula": "Sc4RhPt5", "space_group": "C2/m", "property": "orbital make-up of the electronic states", "method": {"name": "r²SCAN, with Löwdin's projections of the states", "program": "our DFT code", "known_error": "In our tests on 61 crystals, our DFT code and VASP agreed within 0.05 eV on a centre and 1 point on a share nine times in ten, but another choice of orbitals often changes a share by 10 to 60% of itself, and typically moves a centre by 0.1 eV, or by 0.3 for an early metal's d and 0.7 for a metal's p."}, "notes": ["Our DFT code projects the states on free atoms' orbitals, made orthogonal by Löwdin's method, and our own script averages over energy, so counts and shares are approximate.", "A shell's centre is the mean energy of the middle 80% of its filled states, over all its element's atoms, and its marks are the means around their 10% and 90% points. Its count includes its share of the bonds, so a formally empty shell has one too.", "Energies are from the Fermi level, and states are counted down to −12 eV, or −17 for Sc 3d. A shell may have gaps between its marks, so its centre is a mean and needn't be a level. Weight in a distant band can pull a mark far out, and the centre too.", "Densities of states are of both spins, and are converged to about 5%, except beside narrow peaks and in dips. Those at the Fermi level are averaged over about 0.1 eV, so beside a steep edge they take in its tail.", "The rest of the states lies in shells that aren't named, such as most elements' outer s, or in no orbital, as between the atoms. Most metals' empty p shells aren't projected on, so their neighbours' counts and shares take in part of that weight.", "The d shell of Sc is wide enough to take in part of the neighbours' states, so its weight in the filled states and at the Fermi level can be too high.", "These states are calculated without spin–orbit coupling, which would split Pt 5d."], "structure": {"cell": {"a": 14.648, "b": 4.271, "c": 5.628, "beta": 108.78}, "sites": [["Sc", "4i", 0.1947, 0, 0.1165], ["Sc", "4i", 0.4156, 0, 0.6682], ["Rh", "2a", 0, 0, 0], ["Pt", "2c", 0, 0, 0.5], ["Pt", "4i", 0.2039, 0, 0.6129], ["Pt", "4i", 0.3888, 0, 0.1563]], "relaxed_in": "r²SCAN", "starting_structure": "a calculated one from the Alexandria database"}, "values": {"filled_shells": {"Sc 3d": {"electrons_per_atom": 1.8, "centre_eV": -3.16, "lower_mark_eV": -5.5, "upper_mark_eV": -0.6}, "Rh 4d": {"electrons_per_atom": 8.4, "centre_eV": -2.53, "lower_mark_eV": -4.6, "upper_mark_eV": -1.2}, "Pt 5d": {"electrons_per_atom": 9.0, "centre_eV": -3.77, "lower_mark_eV": -5.3, "upper_mark_eV": -1.9}}, "states_at_the_fermi_level_per_eV_per_atom": 0.38, "mean_states_per_eV_per_atom_in_ranges_from_the_fermi_level": {"−1.5 to 0 eV": 0.46, "−0.3 to 0 eV": 0.34, "0 to 0.3 eV": 0.37, "0 to 1.5 eV": 0.66}, "shares_at_the_fermi_level_percent": {"Sc 3d": 39, "Pt 5d": 24, "Rh 4d": 11, "the rest": 27}, "states_at_the_fermi_level_per_eV_per_atom_of_its_element": {"Sc 3d": 0.37, "Rh 4d": 0.4, "Pt 5d": 0.18}}, "ground_state": {"method": "r²SCAN", "program": "our DFT code", "energy_above_hull_meV_per_atom": 25, "magnetic_order": "none"}, "notes_on_the_results": {"notes": ["Within 1.5 eV of the Fermi level the density of states, per eV and atom and averaged over about 0.1 eV, is highest (1.26) at the upper end of that range. Within 1.5 eV of the Fermi level it is lowest (0.32) at −0.25 eV."]}, "run_times": {"this_property": ["Our DFT code, r²SCAN single point with density of states (10 atoms, 567 k-points, 3,328-point k-mesh for the density of states): 67 s on 16 vCPUs (AMD EPYC)."]}}